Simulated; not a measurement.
{"formula": "Ag2MgSiSe3S", "space_group": "Cm", "property": "surface energy and band edges", "of": {"face": "(1 1 -1)", "terminations": ["half a plane of Mg, with S at 0.87 Å beneath it as cut", "half a plane of Mg, with Se at 0.83 Å beneath it as cut"]}, "method": {"name": "r²SCAN on a slab", "program": "dft"}, "notes": ["The cut leaves half of one plane on each side, and a face that ends in a whole plane can have very different values.", "The cut breaks 4.0 Mg–Se (2.60 to 2.62 Å), 2.6 Ag–S (2.52 Å), 2.6 Ag–Se (2.65 Å) and 1.3 Mg–S (2.49 Å) bonds per nm², for the two new faces together.", "The slab's two sides differ, so its energy and stress are their means, and any pair of numbers is in the order of the terminations.", "The slab is bare and stoichiometric. A learned potential (PET-OMat) chose its cut and starting positions, from which r²SCAN relaxed it, with its middle held.", "The remaining notes are on the crystal's structure and ground state.", "r²SCAN puts Cu's and Ag's filled d levels too high, so such a compound's gap is typically 0.6 to 1.1 eV too narrow, and can close."], "caution": "Some of these results are doubtful; see the notes after them.", "structure": {"cell": {"a": 7.998, "b": 8.095, "c": 7.183, "beta": 123.52}, "sites": [["Ag", "4b", 0, 0.2327, 0], ["Mg", "2a", 0.4898, 0, 0.482], ["Si", "2a", 1.0006, 0, 0.4858], ["Se", "2a", 0.6573, 0, 0.2548], ["Se", "4b", 0.1082, 0.2273, 0.7121], ["S", "2a", 0.1167, 0, 0.2787]], "relaxed_in": "r²SCAN", "starting_structure": "a calculated one from the Open Quantum Materials Database", "slab": {"atoms": 48, "thickness_A": 15.4, "surface_cell": {"a": 7.22, "b": 10.82, "gamma": 75.3}}}, "values": {"mean_surface_energy_J_per_m2": null, "ionisation_energy_eV": null, "electron_affinity_eV": null}, "ground_state": {"method": "r²SCAN", "program": "dft", "energy_above_hull_meV_per_atom": 54, "magnetic_order": "none"}, "notes_on_the_results": {"notes": ["More than 3.5 Å below the face, neighbouring atoms move 0.5 Å against each other as the slab relaxes, so it may no longer be a piece of this crystal. So its figures are unreliable, and none is given as a value."], "on_the_method": {"known_error": "None applies, since it gives no value."}}, "run_times": {"this_property": ["The learned potential PET-OMat, first guess at the structure, which DFT may not use (8 atoms): 8 s on 4 vCPUs (Intel Xeon).", "The learned potential PET-OMat, screening and relaxations of candidate slabs, 3 runs (at most 128 atoms): from 1.9 min (1 face) to 4.4 min (13 faces) on 16 vCPUs (AMD EPYC), summing to 8.7 min.", "r²SCAN single point, 4 runs (cell with vacuum): from 25 s (32 atoms, 16 k-points) to 52 s (64 atoms, 6 k-points) on 16 vCPUs (AMD EPYC), summing to 2.5 min.", "r²SCAN single point, 7 runs: from 10 s (8 atoms, 80 k-points) to 67 s (48 atoms, 6 k-points, cell with vacuum) on 4 vCPUs, summing to 4.2 min.", "r²SCAN relaxation in a fixed cell, 3 runs (cell with vacuum): from 37 s (24 atoms, 9 k-points, 4 steps) to 3.7 min (48 atoms, 6 k-points, 6 steps) on 4 vCPUs, summing to 6.4 min.", "r²SCAN relaxation in a fixed cell (32 atoms, 9 k-points, cell with vacuum, 6 steps): 31 s on 16 vCPUs (AMD EPYC).", "r²SCAN single point with band energies (32 atoms, 16 k-points, bands at 38 k-points, cell with vacuum): 79 s on 16 vCPUs (AMD EPYC).", "r²SCAN single point with band energies, 2 runs (8 atoms, bands at 1 k-point): 8 s (36 k-points) and 11 s (75 k-points) on 4 vCPUs (AMD EPYC).", "HSE06 single point with band energies (8 atoms, 75 k-points, bands at 1 k-point): 30 s on 16 vCPUs (AMD EPYC).", "HSE06 single point (24 atoms, 9 k-points, cell with vacuum): 45 s on 16 vCPUs (AMD EPYC).", "Together these used 4.5 vCPU-hours.", "These runs were for 3 cuts of its faces together."]}}